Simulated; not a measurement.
{"material": "amorphous Ge₀.₉Y₀.₁O₁.₉₅ on GaN", "family": "amorphous insulators on GaN and silicon carbide", "design": {"channel": "GaN", "host": "Ge", "guest": "Y", "share": 0.1, "nitrogen": 0}, "what": "one cell of amorphous Ge₀.₉Y₀.₁O₁.₉₅", "formula": "Y4Ge34O74", "method": "Quenched from the melt with the learned potential PET-MAD, which also gave the vibrations, and relaxed with its cell in r²SCAN (our DFT code). The gap with vibrations is from one snapshot, so its difference from the gap at rest is noisy. A gap is at Γ. It passes over one filled level for every 20 anions, and up to as many empty ones that are spread over fewer than ten atoms. The optical permittivity is from r²SCAN in VASP.", "check_against_measurements": {"summary": "Barriers for holes were compared with 18 photoemission values from three groups, mostly of simple oxides on GaN. A change of insulator within one group's values was 0.63 eV off, against 1.03 eV for predicting no change, but among the metal oxides alone it was hardly better than predicting no change. Barriers for electrons failed the same check (1.6 eV off, no better than no change), and oxynitrides, the interface's own dipole and the other properties are unchecked.", "properties": {"barrier for holes": {"bar": "missed, with an error in a change of 0.63 eV, where 0.5 was allowed and predicting no change gives 1.03", "least_change_taken_as_resolved": "0.65 eV"}}, "failed": {"barrier for electrons": "an error in a change of 1.63 eV, against a bar of 0.50 and 1.60 for predicting no change"}}, "known_limit": "Against 12 measured cases on GaN and SiC, ten of this method's conduction edges were within about 0.8 eV, as often high as low. MgO's was about 3 eV too low, and that of an oxide of Al and Ti 1.5 eV too high. So a change in the barrier for electrons between insulators was no better than predicting none.", "caveats": ["By our own rule, a cell is partly crystallised if its cations' strongest Bragg peak is over half a perfect crystal's. Glassy ones have 0.15 to 0.4 of it, and some lie between.", "The hybrid's gaps of these glasses can miss those of real films by about 2 eV either way. Silica's is 9.9 eV against a measured 8.9 (Afanas'ev and Stesmans, 2000), and MgO's barriers on GaN are 2.3 eV for holes and 0.1 for electrons, against a measured 1.2 and 2.8 (Supardan and colleagues, 2019)."], "quench_ps": 14.1, "partly_crystallised": false, "density_g_cm3": 3.566, "optical_permittivity_zz": 2.584, "gap_ev": {"r2scan": 3.482, "hse06": 4.641, "dielectric_dependent_pbe0": 6.814, "dielectric_dependent_pbe0_with_vibrations": 6.42}, "cations": {"Ge": {"anions_around": 4.059, "median_bond_angstrom": 1.75}, "Y": {"anions_around": 6.75, "median_bond_angstrom": 2.327}}, "largest_force_left_ev_angstrom": 0.046, "structure_from_learned_potential": {"lattice_angstrom": [[12.283, 0.0, 0.0], [0.0, 12.283, 0.0], [0.0, 0.0, 12.283]], "sites_fractional": [["O", 0.6721, 0.447, 0.1807], ["O", 0.73, 0.7652, 0.0663], ["O", 0.6087, 0.8735, 0.4131], ["O", 0.8034, 0.6645, 0.5964], ["Ge", 0.3014, 0.2404, 0.4427], ["Ge", 0.3161, 0.1898, 0.8719], ["Ge", 0.5557, 0.0649, 0.8977], ["Ge", 0.0196, 0.8015, 0.0148], ["O", 0.4946, 0.383, 0.0456], ["O", 0.4354, 0.734, 0.533], ["O", 0.5025, 0.7715, 0.0315], ["Ge", 0.5667, 0.8886, 0.7111], ["O", 0.6402, 0.1774, 0.9026], ["O", 0.9144, 0.3986, 0.8703], ["O", 0.6566, 0.2699, 0.5325], ["Y", 0.2898, 0.9791, 0.2897], ["Ge", 0.3319, 0.8206, 0.5038], ["O", 0.2562, 0.803, 0.3808], ["O", 0.4306, 0.2622, 0.5059], ["Ge", 0.0525, 0.3781, 0.8413], ["O", 0.2087, 0.0786, 0.1699], ["Ge", 0.9347, 0.2258, 0.3446], ["O", 0.212, 0.921, 0.7985], ["Ge", 0.8541, 0.5197, 0.831], ["O", 0.3275, 0.8913, 0.9896], ["O", 0.9063, 0.8202, 0.9283], ["Ge", 0.2938, 0.5187, 0.176], ["O", 0.0353, 0.3272, 0.3325], ["O", 0.2218, 0.1011, 0.9314], ["O", 0.6221, 0.619, 0.4633], ["O", 0.3142, 0.3046, 0.9552], ["O", 0.4205, 0.9124, 0.202], ["O", 0.4602, 0.8122, 0.7634], ["Ge", 0.6083, 0.701, 0.1037], ["O", 0.2848, 0.6887, 0.8343], ["O", 0.8246, 0.2311, 0.2536], ["O", 0.0753, 0.3361, 0.7079], ["O", 0.4421, 0.5089, 0.4941], ["O", 0.1403, 0.4903, 0.8689], ["Ge", 0.6185, 0.4492, 0.0466], ["Ge", 0.4464, 0.9027, 0.0672], ["Ge", 0.6991, 0.6728, 0.7051], ["O", 0.2598, 0.4389, 0.6186], ["O", 0.4086, 0.5096, 0.2539], ["O", 0.0992, 0.9189, 0.0043], ["O", 0.3199, 0.5312, 0.0356], ["O", 0.7127, 0.3885, 0.9599], ["O", 0.7323, 0.54, 0.7636], ["Ge", 0.7754, 0.3353, 0.4888], ["O", 0.1005, 0.7152, 0.7586], ["Ge", 0.223, 0.7919, 0.7448], ["Ge", 0.7938, 0.7339, 0.9435], ["O", 0.9939, 0.1105, 0.0957], ["O", 0.8565, 0.6046, 0.9453], ["O", 0.008, 0.1071, 0.3235], ["O", 0.9787, 0.3497, 0.1119], ["O", 0.5595, 0.6178, 0.6879], ["Ge", 0.2174, 0.9611, 0.936], ["Ge", 0.3873, 0.4262, 0.9601], ["O", 0.7494, 0.4031, 0.3646], ["Y", 0.4732, 0.666, 0.8643], ["Ge", 0.3011, 0.4763, 0.4879], ["O", 0.2269, 0.6434, 0.2131], ["Ge", 0.2044, 0.3102, 0.6544], ["O", 0.0756, 0.2665, 0.9271], ["O", 0.012, 0.5327, 0.2475], ["O", 0.8757, 0.8603, 0.3598], ["Ge", 0.0756, 0.0666, 0.2026], ["O", 0.8223, 0.6386, 0.3439], ["O", 0.4318, 0.1112, 0.8461], ["O", 0.6646, 0.2392, 0.1235], ["Ge", 0.8887, 0.5461, 0.5966], ["Ge", 0.9784, 0.2341, 0.0274], ["O", 0.5362, 0.9875, 0.6128], ["O", 0.5738, 0.3038, 0.319], ["Ge", 0.5529, 0.23, 0.4423], ["O", 0.8801, 0.2384, 0.4752], ["O", 0.6213, 0.9691, 0.816], ["O", 0.8127, 0.4268, 0.5893], ["Ge", 0.9505, 0.5951, 0.3575], ["Ge", 0.1483, 0.6309, 0.866], ["Y", 0.5696, 0.5151, 0.321], ["Ge", 0.0602, 0.4028, 0.2154], ["Ge", 0.5324, 0.9714, 0.4718], ["Ge", 0.5144, 0.6194, 0.5525], ["O", 0.963, 0.7831, 0.1445], ["O", 0.5348, 0.0058, 0.0258], ["O", 0.307, 0.1356, 0.357], ["O", 0.2263, 0.5933, 0.4515], ["Ge", 0.7042, 0.3122, 0.2448], ["O", 0.0505, 0.7152, 0.3495], ["O", 0.2773, 0.3749, 0.3932], ["Ge", 0.7214, 0.2467, 0.9937], ["O", 0.1976, 0.2263, 0.5406], ["O", 0.0905, 0.9265, 0.2559], ["O", 0.1959, 0.4134, 0.1796], ["O", 0.5963, 0.6701, 0.2365], ["Ge", 0.1941, 0.6789, 0.344], ["O", 0.3863, 0.9441, 0.4581], ["O", 0.8532, 0.2047, 0.9689], ["O", 0.0981, 0.6837, 0.9882], ["O", 0.9502, 0.5522, 0.7248], ["Y", 0.7388, 0.7654, 0.4383], ["O", 0.9829, 0.549, 0.4895], ["O", 0.6649, 0.8041, 0.6407], ["Ge", 0.9815, 0.835, 0.2765], ["O", 0.236, 0.8142, 0.6059], ["O", 0.6927, 0.7369, 0.8401], ["O", 0.4303, 0.497, 0.8486], ["O", 0.5593, 0.0937, 0.4058], ["O", 0.2851, 0.2375, 0.7431], ["O", 0.5963, 0.5872, 0.0098]]}, "structure_after_r2scan": {"lattice_angstrom": [[12.228, -0.062, 0.321], [-0.062, 12.292, 0.204], [0.321, 0.204, 12.433]], "sites_fractional": [["O", 0.6687, 0.4466, 0.1778], ["O", 0.7385, 0.7567, 0.0468], ["O", 0.6072, 0.8734, 0.4142], ["O", 0.8014, 0.6591, 0.589], ["Ge", 0.2948, 0.2394, 0.4488], ["Ge", 0.3242, 0.1918, 0.8726], ["Ge", 0.568, 0.0691, 0.8893], ["Ge", 0.0256, 0.8046, 0.0275], ["O", 0.4942, 0.3776, 0.0435], ["O", 0.4106, 0.7226, 0.5637], ["O", 0.5038, 0.7677, 0.0298], ["Ge", 0.5778, 0.8913, 0.7111], ["O", 0.6536, 0.1794, 0.9045], ["O", 0.9104, 0.3972, 0.8696], ["O", 0.6463, 0.2596, 0.5299], ["Y", 0.2915, 0.9833, 0.2925], ["Ge", 0.3219, 0.8124, 0.5072], ["O", 0.2563, 0.7982, 0.383], ["O", 0.422, 0.26, 0.5093], ["Ge", 0.05, 0.3753, 0.8474], ["O", 0.2127, 0.0927, 0.1817], ["Ge", 0.9293, 0.2284, 0.3452], ["O", 0.2022, 0.9193, 0.7997], ["Ge", 0.8563, 0.5185, 0.8214], ["O", 0.3415, 0.8848, 0.9673], ["O", 0.9239, 0.8308, 0.9364], ["Ge", 0.3021, 0.5215, 0.1764], ["O", 0.0359, 0.3254, 0.3281], ["O", 0.2308, 0.0962, 0.9319], ["O", 0.6144, 0.6349, 0.4549], ["O", 0.3148, 0.3038, 0.9556], ["O", 0.4074, 0.9135, 0.1863], ["O", 0.4841, 0.8086, 0.7824], ["Ge", 0.6136, 0.6974, 0.0906], ["O", 0.2652, 0.6899, 0.8258], ["O", 0.8222, 0.2367, 0.2561], ["O", 0.0796, 0.3338, 0.7179], ["O", 0.4441, 0.514, 0.4899], ["O", 0.1299, 0.4919, 0.8758], ["Ge", 0.6175, 0.4475, 0.0466], ["Ge", 0.4483, 0.8996, 0.0559], ["Ge", 0.701, 0.6739, 0.7031], ["O", 0.2639, 0.438, 0.62], ["O", 0.4131, 0.5102, 0.2529], ["O", 0.1164, 0.9151, 0.0214], ["O", 0.3324, 0.5365, 0.0352], ["O", 0.7162, 0.3882, 0.9623], ["O", 0.7288, 0.5441, 0.7734], ["Ge", 0.7623, 0.3356, 0.4861], ["O", 0.0745, 0.7178, 0.7718], ["Ge", 0.1977, 0.7933, 0.7428], ["Ge", 0.8151, 0.7382, 0.9265], ["O", 0.9992, 0.1061, 0.1049], ["O", 0.8837, 0.6123, 0.9205], ["O", 0.9987, 0.1068, 0.329], ["O", 0.9856, 0.3491, 0.112], ["O", 0.5639, 0.6168, 0.6829], ["Ge", 0.2254, 0.9561, 0.9322], ["Ge", 0.3909, 0.4241, 0.96], ["O", 0.7395, 0.4059, 0.3626], ["Y", 0.4433, 0.6685, 0.8796], ["Ge", 0.3037, 0.475, 0.4873], ["O", 0.2335, 0.644, 0.2149], ["Ge", 0.2094, 0.3088, 0.6619], ["O", 0.0779, 0.2638, 0.9314], ["O", 0.006, 0.5319, 0.236], ["O", 0.8834, 0.8667, 0.3718], ["Ge", 0.0783, 0.0706, 0.213], ["O", 0.8212, 0.6481, 0.3399], ["O", 0.4445, 0.1202, 0.8464], ["O", 0.6644, 0.2383, 0.1286], ["Ge", 0.8784, 0.5367, 0.5851], ["Ge", 0.9816, 0.2301, 0.0373], ["O", 0.5247, 0.98, 0.6136], ["O", 0.5676, 0.3, 0.3197], ["Ge", 0.5442, 0.2254, 0.4431], ["O", 0.8721, 0.2449, 0.4748], ["O", 0.6346, 0.9856, 0.7967], ["O", 0.7863, 0.4276, 0.5851], ["Ge", 0.9447, 0.592, 0.3469], ["Ge", 0.129, 0.632, 0.8738], ["Y", 0.5725, 0.5249, 0.3203], ["Ge", 0.0628, 0.4044, 0.2113], ["Ge", 0.5273, 0.9667, 0.4747], ["Ge", 0.5121, 0.6231, 0.5545], ["O", 0.9634, 0.7889, 0.1568], ["O", 0.5453, 0.9984, 0.0131], ["O", 0.3006, 0.1323, 0.3701], ["O", 0.2239, 0.5891, 0.4526], ["Ge", 0.6993, 0.3133, 0.2452], ["O", 0.0513, 0.7094, 0.3478], ["O", 0.2767, 0.3749, 0.3969], ["Ge", 0.725, 0.2468, 0.9987], ["O", 0.1931, 0.2258, 0.5535], ["O", 0.0968, 0.9292, 0.2637], ["O", 0.2019, 0.417, 0.1794], ["O", 0.599, 0.6715, 0.2241], ["Ge", 0.1957, 0.6755, 0.345], ["O", 0.3836, 0.9343, 0.4586], ["O", 0.8579, 0.2024, 0.9821], ["O", 0.0992, 0.6841, 0.0004], ["O", 0.9472, 0.5372, 0.704], ["Y", 0.7417, 0.7728, 0.4443], ["O", 0.9706, 0.5318, 0.473], ["O", 0.6688, 0.8066, 0.6332], ["Ge", 0.9871, 0.8358, 0.285], ["O", 0.2155, 0.8195, 0.6051], ["O", 0.7316, 0.7548, 0.8179], ["O", 0.431, 0.4982, 0.8465], ["O", 0.5494, 0.0908, 0.4058], ["O", 0.2956, 0.2405, 0.7454], ["O", 0.5955, 0.584, 0.0044]]}, "run_times": ["r²SCAN and HSE06 on the channel's crystal in our DFT code (4 atoms): 11 s on 16 vCPUs (Intel Xeon).", "melt, quench and vibrations of the glass with PET-MAD, 6 runs (112 atoms): 849 to 1,936 s each on 4 vCPUs (AMD EPYC, Intel Xeon).", "r²SCAN relaxation of the glass in our DFT code, 6 runs (112 atoms): 132 to 622 s each on 16 vCPUs (AMD EPYC, Intel Xeon).", "levels of the glass in our DFT code, once with HSE06 and twice with dielectric-dependent PBE0, 6 runs (112 atoms): 370 to 989 s each on 16 vCPUs (AMD EPYC, Intel Xeon).", "melt and quench of the insulator on the channel with PET-MAD, 10 runs (295 atoms): 772 to 1,711 s each on 16 vCPUs (AMD EPYC, Intel Xeon).", "r²SCAN relaxation of the stack in our DFT code, 10 runs (385 atoms): 399 to 1,379 s each on 16 vCPUs (AMD EPYC, Intel Xeon)."]}